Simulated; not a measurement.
{"formula": "Al3O3N", "space_group": "Pnma", "property": "Seebeck coefficient against doping and temperature", "of": {"carriers": "holes"}, "method": {"name": "Boltzmann equation at a constant relaxation time, on HSE06's bands with spin–orbit coupling, as our own script fitted them to its levels and r²SCAN's", "program": "The DFT code and BoltzTraP2 26.3.1", "known_error": "In our only tests with gaps over 1 eV in r²SCAN, on three oxides and TiCoSb, whose gaps reach 2.2 eV, it fell short of all 14 measured coefficients, typically by a third."}, "notes": ["BoltzTraP2 interpolated the bands from 171 k-points that symmetry leaves distinct, and misses further points near the edges by about 1 meV.", "Each mass is that of one parabolic band with as many holes and the same conductivity or Seebeck coefficient.", "The values without an axis are for grains of all orientations side by side.", "While one sign of carrier conducts, the coefficient depends on how the relaxation time changes with energy, and not on its length. The second set of values has scattering in proportion to the density of states, which in doped crystals missed measurements by more, nearly always falling short, and sometimes had the wrong sign.", "Doping only moves the Fermi level in the static crystal's bands, which is crude at 10²¹ per cm³. Phonon drag and polarons are left out, and whether the crystal can be so doped or so heated isn't calculated.", "The remaining notes are on the crystal's structure and ground state.", "The gap in r²SCAN is typically 20 to 30% too narrow, by our tests."], "caution": "Some of these results are doubtful; see the notes after them.", "structure": {"cell": {"a": 5.66, "b": 5.613, "c": 7.995}, "sites": [["Al", "4a", 0, 0, 0], ["Al", "4c", 0.007, 0.25, 0.3822], ["Al", "4c", 0.2499, 0.25, 0.7429], ["O", "4c", 0.2405, 0.25, 0.9876], ["O", "8d", 0.0017, 0.0134, 0.7539], ["N", "4c", 0.2729, 0.25, 0.5083]], "relaxed_in": "r²SCAN", "starting_structure": "a calculated one from the Alexandria database"}, "values": {"net_doping_per_cm3": [1e+18, 1e+19, 1e+20, 1e+21], "seebeck_coefficient_microvolt_per_K": {"300 K": [618, 421, 229, 81], "600 K": [711, 513, 317, 138], "900 K": [763, 565, 368, 180]}, "seebeck_coefficient_with_scattering_by_density_of_states_microvolt_per_K": {"300 K": [565, 368, 182, 50], "600 K": [656, 458, 264, 91], "900 K": [705, 507, 310, 123]}, "seebeck_coefficient_by_axis_microvolt_per_K": {"a": {"300 K": [622, 424, 232, 77], "600 K": [709, 511, 315, 134], "900 K": [778, 580, 383, 204]}, "b": {"300 K": [622, 424, 232, 84], "600 K": [717, 518, 322, 143], "900 K": [767, 569, 372, 182]}, "c": {"300 K": [605, 408, 216, 64], "600 K": [688, 490, 294, 113], "900 K": [738, 540, 343, 156]}}, "conductivity_over_relaxation_time_1e18_per_ohm_m_s": {"300 K": [0.018, 0.18, 1.7, 17], "600 K": [0.017, 0.17, 1.7, 16], "900 K": [0.015, 0.15, 1.5, 14]}, "conductivity_over_relaxation_time_by_axis_1e18_per_ohm_m_s": {"a": {"300 K": [0.0029, 0.029, 0.29, 2.9], "600 K": [0.0028, 0.028, 0.28, 2.6], "900 K": [0.0026, 0.026, 0.25, 2.4]}, "b": {"300 K": [0.039, 0.39, 3.9, 40], "600 K": [0.039, 0.39, 3.9, 39], "900 K": [0.036, 0.36, 3.6, 34]}, "c": {"300 K": [0.01, 0.1, 1.0, 8.2], "600 K": [0.0086, 0.086, 0.84, 7.0], "900 K": [0.0069, 0.069, 0.68, 5.8]}}, "fermi_level_below_the_valence_band_top_eV": {"300 K": [-0.12, -0.06, 0.01, 0.13], "600 K": [-0.3, -0.18, -0.05, 0.11], "900 K": [-0.5, -0.32, -0.14, 0.07]}, "conductivity_mass_in_electron_masses": {"300 K": [1.6, 1.6, 1.6, 1.7], "600 K": [1.7, 1.7, 1.7, 1.8], "900 K": [1.9, 1.9, 1.9, 2.0]}, "seebeck_mass_in_electron_masses": {"300 K": [2.6, 2.6, 2.7, 2.8], "600 K": [2.7, 2.7, 2.7, 2.7], "900 K": [2.7, 2.7, 2.7, 2.7]}, "highest_power_factor_over_relaxation_time_1e10_W_per_m_K2_s": {"300 K": 12, "600 K": 31, "900 K": 46}, "doping_at_that_power_factor_per_cm3": {"300 K": 5e+20, "600 K": 9e+20, "900 K": 1e+21}, "seebeck_coefficient_at_that_power_factor_microvolt_per_K": {"300 K": 119, "600 K": 146, "900 K": 180}, "gap_of_these_bands_eV": 5.89}, "ground_state": {"method": "r²SCAN", "program": "dft", "energy_above_hull_meV_per_atom": 54, "magnetic_order": "none"}, "notes_on_the_results": {"notes": ["The bands are r²SCAN's, corrected by a fit to HSE06's own levels at 38 k-points. Near the edges the fit misses a point that is left out of it by about 1 meV, on average.", "The bands have a gap of 5.89 eV, against a gap of 5.05 eV in r²SCAN with spin–orbit coupling.", "Within 0.3 eV of their top, the valence bands have maxima at Γ (one valley).", "The highest power factor is sought among the dopings of 10¹⁷ to 10²¹ per cm³ that give the coefficient the carriers' own sign, and leave the Fermi level within 0.5 eV of the gap. At 900 K it is still rising at one of those limits."]}, "run_times": {"this_property": ["r²SCAN+SOC single point with band energies, 5 runs (28 atoms, 36 k-points): from 9 s (bands at 8 k-points) to 40 s (bands at 86 k-points) on 16 vCPUs (AMD EPYC), summing to 2.0 min.", "Gaussian-process model of a hybrid's correction to the bands, 3 runs: 1 to 2 s each on 4 vCPUs, summing to 4 s.", "HSE06+SOC single point with band energies, 3 runs (28 atoms, 3×3×3 k-mesh, light settings): from 83 s to 99 s (both of those: bands at 9 k-points) on 16 vCPUs (AMD EPYC), summing to 4.7 min.", "BoltzTraP2, band interpolation and Boltzmann transport (28 atoms, 9 bands, 171 irreducible k-points): 6 s on 4 vCPUs (AMD EPYC).", "BoltzTraP2, band interpolation and search for valleys (28 atoms, 9 bands, 171 irreducible k-points): 3 s on 4 vCPUs (AMD EPYC).", "Together these used 1.8 vCPU-hours."]}}